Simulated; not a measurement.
{"formula": "Na3SbSe4", "space_group": "I-43m", "property": "Pockels effect", "method": {"name": "r²SCAN perturbation theory for χ⁽²⁾, the Raman tensors and the Born charges, and r²SCAN+rVV10 finite displacements for the vibrations at Γ, in a clamped cell at 0 K and at low optical frequency", "program": "The DFT code, with our own scripts for combining those by Veithen, Gonze and Ghosez's formula", "known_error": "In our tests on three crystals whose gaps in r²SCAN are under 1.5 eV, CdSe's r was 0.9 times the measured one, GaAs's 1.4 times, and CuCl's had the wrong sign."}, "notes": ["r is in Voigt's notation, with x, y and z along a, b and c. Symmetry gives the entries that aren't listed, and all change sign in the inverted crystal.", "Each largest value is over all polarisations of the light and directions of the field. The field's sense, which isn't given, is the one that makes r positive, and its parts' signs follow that.", "A field E changes the refractive index n by −n³rE/2.", "A direction in square brackets is a lattice vector's.", "The values leave out spin–orbit coupling.", "The remaining notes are on the crystal's structure and ground state.", "The gap in r²SCAN+rVV10 is typically 20 to 30% too narrow, by our tests."], "values": {"largest_r_pm_per_V": 6.1, "largest_n3r_pm_per_V": 77.7, "largest_n3r_over_the_permittivity_along_the_field_pm_per_V": 5.99, "of_the_largest_r": {"light_polarised": "along [111]", "field": "along [111]", "electrons_part_pm_per_V": 5.16, "ions_part_pm_per_V": 0.94, "clamped_permittivity_along_the_field": 13.0, "vibrations_that_give_most": [{"frequency_cm-1": 111, "part_pm_per_V": 3.19, "kinetic_energy": "64% on Se, 21% on Sb and 15% on Na"}, {"frequency_cm-1": 63, "part_pm_per_V": -2.34, "kinetic_energy": "83% on Na and 10% on Sb"}, {"frequency_cm-1": 157, "part_pm_per_V": 0.99, "kinetic_energy": "88% on Na and 12% on Se"}]}, "r_pm_per_V": {"r41": -5.29}, "electrons_parts_pm_per_V": {"r41": -4.47}, "ions_parts_pm_per_V": {"r41": -0.82}, "refractive_index": 2.334}, "structure": {"cell": {"a": 7.425}, "sites": [["Na", "6b", 0, 0.5, 0.5], ["Sb", "2a", 0, 0, 0], ["Se", "8c", 0.1936, 0.1936, 0.1936]], "relaxed_in": "r²SCAN+rVV10", "starting_structure": "a measured one from the Crystallography Open Database"}, "ground_state": {"method": "r²SCAN+rVV10", "program": "dft", "energy_above_hull_meV_per_atom": 0, "magnetic_order": "none"}, "notes_on_the_results": {"notes": ["The electrons' response keeps r²SCAN's own gap, which is about 1.4 eV on its k-mesh, though a mesh can miss the band edges. The cell is clamped, as above its acoustic resonances, so the part that a piezoelectric strain adds is left out.", "The product n³r is largest for about the same light and field as r.", "The ratio of n³r to the clamped permittivity along the field is largest for about the same light and field as r."]}, "run_times": {"this_property": ["r²SCAN DFPT Raman tensors and χ⁽²⁾ with their ground state (8 atoms, 4×4×4 k-mesh, further k-points of its own for the field's response): 65 s on 16 vCPUs (AMD EPYC).", "r²SCAN+rVV10 finite-difference Γ-point phonons with their ground state (8 atoms, 5×5×5 k-mesh): 23 s on 16 vCPUs (AMD EPYC).", "r²SCAN DFPT permittivity and Born charges with their ground state (8 atoms, 5×5×5 k-mesh, further k-points of its own for the field's response): 19 s on 4 vCPUs (Intel Xeon 6975P-C).", "Together these used 25 vCPU-minutes."]}}